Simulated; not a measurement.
{"formula": "Rb2Pu3Se6", "space_group": "C2/m", "property": "magnetic ground state among collinear orders", "method": {"name": "r²SCAN+rVV10", "program": "dft", "known_error": "On compounds of Ce, Yb and the actinides in our tests, it told rightly whether a magnet has a net moment or is an antiferromagnet in 29 of 41, and gave moments to 30 of 43 that have no magnetic order."}, "notes": ["The moments are spins alone, and a site's is that within a sphere whose radius is about 0.4 of its atom's shortest bond.", "A label such as Pu1 counts that element's sites, in the structure's order.", "The values with spin–orbit coupling rest on a further run, with no atom moved and the spins started along c. All the others leave it out. A small change in an actinide's spin doesn't show that the coupling matters little.", "The polarisation is averaged over about 0.1 eV.", "A partly filled 5f shell has several states in r²SCAN, and a calculation can end in one that is up to 0.1 eV per atom above the lowest, with another gap and another ranking of the magnetic orders.", "The moments on plutonium are the spins alone, without the orbital moment, which opposes the spin and is usually as large or larger. The real moments on plutonium, and their order, may be quite different, or they may vanish. With five 5f electrons plutonium's real moment is about 1 μB at most, and with six it is zero, so a larger spin here doesn't mean a larger real moment.", "r²SCAN+rVV10 can give a metal moments that are too large, or that the real one lacks, and can choose the wrong order."], "caution": "Some of these results are doubtful; see the notes after them.", "structure": {"cell": {"a": 7.365, "b": 12.618, "c": 8.333, "beta": 106.48}, "sites": [["Rb", "4g", 0, 0.167, 0], ["Pu", "2c", 0, 0, 0.5], ["Pu", "4h", 0, 0.3347, 0.5], ["Se", "4i", 0.2676, 0, 0.3037], ["Se", "8j", 0.2312, 0.1696, 0.6924]], "relaxed_in": "r²SCAN+rVV10", "starting_structure": "a calculated one from the Alexandria database"}, "values": {"magnetic_order": "ferromagnetic", "kind_of_order_is_decided_in_this_method": true, "net_moment_μB_per_formula_unit": 14.0, "magnetisation_T": 0.44, "site_moments_μB": {"Pu1": 4.74, "Pu2": 4.57, "Se1": -0.1, "Se2": -0.11}, "spin_polarisation_at_fermi_level_percent": 100, "whole_band_gap_of_the_insulating_spin_eV": 3.0, "with_spin_orbit": {"sizes_of_spin_moments_μB": {"Pu": {"from": 4.36, "to": 4.56}}, "net_spin_moment_μB_per_formula_unit": 13.58}, "without_it_on_the_same_k_points": {"sizes_of_spin_moments_μB": {"Pu": {"from": 4.57, "to": 4.74}}, "net_spin_moment_μB_per_formula_unit": 14.0}, "list_of_orders": [{"order": "spins opposed in none of the Pu2–Pu2 pairs at 4.17 Å, none of the Pu1–Pu2 pairs at 4.23 Å and all of the Pu1–Pu1 pairs at 8.33 Å", "energy_meV_per_magnetic_atom": -0.1}, {"order": "parallel spins", "energy_meV_per_magnetic_atom": 0}, {"order": "spins opposed in all of the Pu2–Pu2 pairs at 4.17 Å, 1/3 of the Pu1–Pu2 pairs at 4.23 Å and none of the Pu1–Pu1 pairs at 8.33 Å", "energy_meV_per_magnetic_atom": 6.3}]}, "ground_state": {"method": "r²SCAN+rVV10", "program": "dft", "energy_above_hull_meV_per_atom": 18}, "notes_on_the_results": {"notes": ["By their coarse meshes of k-points, the list's energies can be several meV off.", "This is the lowest state found from 15 collinear starts. The list's distances and energies, per Pu, are from rougher runs with fewer k-points, on the structure relaxed from parallel spins. With the two compared states relaxed and with the full k-points, the best other state lies 6.7 meV per Pu higher. The list leaves out further states, from +15.5 up.", "It is a half-metal, with its gap in the minority spin. r²SCAN puts the filled 5f levels of plutonium too high and the empty ones too low, which can close a gap, and then makes its magnetic order and spin polarisation unreliable."]}}